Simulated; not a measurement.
{"film": "amorphous In–Ga–Zn oxide (In:Ga:Zn = 3:1:2)", "defect": "two H in an oxygen vacancy", "method": "Plane-wave PAW DFT in VASP 6.6.1, with the potentials In_d, Ga_d_GW, Zn, O and H, at 450 eV, in a periodic amorphous cell of about 72 metal atoms, made self-consistent at the one k-point (¼, ¼, ¼). Each run begins with a rough one in PBEsol, which in a charged cell gives a BRMIX warning, as it starts from neutral atoms. Every run is a single point at a structure that r²SCAN relaxed in our DFT code, in a cell that a learned potential had quenched. A defect's structure is a minimum from a search about one site. It needn't be the lowest there, nor its charge the stable one. The cell has one defect for about 100 O, and a uniform background cancels any charge. Its O are matched to the perfect film's by the least movement, which also names any vacant site, and a distance from the defect is from the nearest of that site and its H. r²SCAN and LAK are meta-GGAs, and HSE06 is a screened hybrid. A quadrupole coupling, as NMR sees it, is C_Q = eQV_zz/h, where V_zz is the largest principal value in size of the electric field gradient at the nucleus, with the atoms at rest and no spin. η is that tensor's asymmetry, from 0 to 1, and near 1 the sign of C_Q means little. Q is 2.85783 for ²H, −25.58 for ¹⁷O, 772 for ¹¹⁵In, 107 for ⁷¹Ga and 122 for ⁶⁷Zn, in mb (Pyykkö, Mol. Phys. 116, 1328, 2018), the last good to 8%. The cores are frozen, so their polarisation is left out. The atoms described are any H, any hydroxyl's O, the nearest metal to any H on metal and, where electrons are trapped, the nearby metal or pair of metals whose spheres gain most s electrons in r²SCAN. Beside an H, those must also match the metals that hold the electrons in our DFT code. If that leaves no O or no metal, the most changed one is added, which is that within 4 Å whose 1s level the defect moves most, up or down. In, Ga and Zn count as bonded to O within 2.65, 2.35 and 2.5 Å, and to H within 2.45, 2.2 and 2.25, and H to O within 1.3. Sites with no such form, which can be most of them, give no value. Two sites that lead to one form count once, and a quantity is over those that have it in all its methods.", "film's_making": "The film is modelled by 7 cubic, periodic and stoichiometric cells of 168 atoms, with no surface and no hydrogen of their own. A learned potential cooled each from a melt, at 10 K/ps from 1,900 to 700 K, at no pressure. 1 more of this film's cells was dropped for beginning to crystallise. r²SCAN relaxed the cells to zero pressure, though a cube keeps a shear stress of about 1 GPa, and aged them: it put a vacancy (neutral, and +2) or a proton at each O, or a hydride beside each metal atom, relaxed, undid that and relaxed again, and kept any form that was over 0.04 eV lower with no O–O or metal–metal bond. A wider search can still find lower ones. A sputtered or ALD film isn't made so, and its structure may differ.", "known_errors": "Against PySCF's r²SCAN with all electrons in 11 small molecules, the gradients at In, Ga and Zn were on average 10 to 12% too small with the usual potentials, and 2 to 4% with semicore ones, which free the next s and p shells. With either they were about 4% too small at O, and 3% too large at H. In four cells of amorphous InGaZnO₄, semicore potentials raised In's by 10%, Ga's by 9% and Zn's by 4%. No value here is corrected for that. In five defects' cells with the usual potentials, a cutoff of 600 eV or four k-points moved an element's in r²SCAN by under 1% on average. No larger cell was tried, and no second code has repeated a film.", "lab_check": "Against seven measured couplings of Zn, Ga and O in crystalline oxides and hydroxides, r²SCAN's median miss was 20%, which misses our bar of 15%, LAK's 20% and HSE06's 18%. r²SCAN's were 20 to 26% too small at three Ga, 43% at the one Zn, and up to 17% too large at three O. With semicore potentials, which we tried afterwards, its median miss was 18%. We found none at In or H, or in a film.", "summary_of": "Quadrupole couplings", "density_g/cm³": 6.19, "cells": 7, "the size of ²H's C_Q at a hydroxyl's H at charge +2, in MHz": {"values": 7, "how_many_of_those_are_of_a_form_that": {"leaves a lasting rearrangement of the film": 2}, "mean": {"r²SCAN": 0.234, "LAK": 0.233, "HSE06": 0.235}, "standard_deviation": {"r²SCAN": 0.062, "LAK": 0.064, "HSE06": 0.063}, "least": {"r²SCAN": 0.14, "LAK": 0.136, "HSE06": 0.14}, "most": {"r²SCAN": 0.303, "LAK": 0.304, "HSE06": 0.306}}, "the size of ²H's C_Q at an H on metal at charge +2, in MHz": {"values": 7, "how_many_of_those_are_of_a_form_that": {"leaves a lasting rearrangement of the film": 2}, "mean": {"r²SCAN": 0.047, "LAK": 0.049, "HSE06": 0.048}, "standard_deviation": {"r²SCAN": 0.015, "LAK": 0.016, "HSE06": 0.015}, "least": {"r²SCAN": 0.028, "LAK": 0.029, "HSE06": 0.028}, "most": {"r²SCAN": 0.069, "LAK": 0.072, "HSE06": 0.07}}, "the size of ²H's C_Q at an H on metal at charge 0, in MHz": {"values": 16, "how_many_of_those_are_of_a_form_that": {"leaves a lasting rearrangement of the film": 6, "lies over another that a wider search found at its site": 2}, "mean": {"r²SCAN": 0.057, "LAK": 0.06, "HSE06": 0.059}, "standard_deviation": {"r²SCAN": 0.016, "LAK": 0.016, "HSE06": 0.017}, "least": {"r²SCAN": 0.024, "LAK": 0.026, "HSE06": 0.025}, "most": {"r²SCAN": 0.088, "LAK": 0.091, "HSE06": 0.091}, "mean_by_the_atom's_neighbours,_or_for_a_hydroxyl's_H_by_its_O's": {"In2 (6 values)": {"r²SCAN": 0.055, "LAK": 0.057, "HSE06": 0.056}, "InZn (3 values)": {"r²SCAN": 0.068, "LAK": 0.07, "HSE06": 0.07}}}, "the size of ¹¹⁵In's C_Q at the nearest metal to an H on metal at charge +2, in MHz": {"values": 4, "how_many_of_those_are_of_a_form_that": {"leaves a lasting rearrangement of the film": 1}, "mean": {"r²SCAN": 179, "LAK": 176, "HSE06": 187}, "standard_deviation": {"r²SCAN": 26, "LAK": 26, "HSE06": 27}, "least": {"r²SCAN": 158, "LAK": 154, "HSE06": 163}, "most": {"r²SCAN": 212, "LAK": 209, "HSE06": 222}}, "the size of ¹¹⁵In's C_Q at the nearest metal to an H on metal at charge 0, in MHz": {"values": 8, "how_many_of_those_are_of_a_form_that": {"leaves a lasting rearrangement of the film": 3, "lies over another that a wider search found at its site": 1}, "mean": {"r²SCAN": 196, "LAK": 194, "HSE06": 207}, "standard_deviation": {"r²SCAN": 56, "LAK": 56, "HSE06": 57}, "least": {"r²SCAN": 103, "LAK": 102, "HSE06": 111}, "most": {"r²SCAN": 283, "LAK": 280, "HSE06": 295}, "mean_by_the_atom's_neighbours,_or_for_a_hydroxyl's_H_by_its_O's": {"4 O and 1 H (3 values)": {"r²SCAN": 187, "LAK": 185, "HSE06": 199}, "5 O and 1 H (3 values)": {"r²SCAN": 224, "LAK": 221, "HSE06": 235}}}, "the size of ¹⁷O's C_Q at a hydroxyl's O at charge +2, in MHz": {"values": 7, "how_many_of_those_are_of_a_form_that": {"leaves a lasting rearrangement of the film": 2}, "mean": {"r²SCAN": 5.2, "LAK": 5.51, "HSE06": 5.21}, "standard_deviation": {"r²SCAN": 1.24, "LAK": 1.22, "HSE06": 1.26}, "least": {"r²SCAN": 3.1, "LAK": 3.5, "HSE06": 3.06}, "most": {"r²SCAN": 6.57, "LAK": 6.9, "HSE06": 6.57}}, "the size of ¹⁷O's C_Q at the most changed O within 4 Å at charge 0, in MHz": {"values": 8, "how_many_of_those_are_of_a_form_that": {"leaves a lasting rearrangement of the film": 3, "lies over another that a wider search found at its site": 1}, "mean": {"r²SCAN": 3.49, "LAK": 3.25, "HSE06": 3.65}, "standard_deviation": {"r²SCAN": 1.49, "LAK": 1.39, "HSE06": 1.53}, "least": {"r²SCAN": 1.62, "LAK": 1.5, "HSE06": 1.69}, "most": {"r²SCAN": 6.03, "LAK": 5.59, "HSE06": 6.22}}, "the size of ⁶⁷Zn's C_Q at the nearest metal to an H on metal at charge 0, in MHz": {"values": 5, "how_many_of_those_are_of_a_form_that": {"leaves a lasting rearrangement of the film": 1, "lies over another that a wider search found at its site": 1}, "mean": {"r²SCAN": 22.6, "LAK": 23.0, "HSE06": 23.2}, "standard_deviation": {"r²SCAN": 9.5, "LAK": 9.7, "HSE06": 9.7}, "least": {"r²SCAN": 10.6, "LAK": 10.9, "HSE06": 11.0}, "most": {"r²SCAN": 35.4, "LAK": 36.1, "HSE06": 36.4}}}